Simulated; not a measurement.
{"formula": "HfB", "space_group": "Pnma", "property": "optical response and colour of a metal", "method": {"name": "r²SCAN", "program": "dft", "known_error": "In our tests on 21 metals, its reflectance near 633 nm missed the measured one by 4 percentage points in the median, but by 19 to 28 in copper, TiN and AuAl₂, and in an earlier test by 38 in VN."}, "notes": ["The spectrum is that of independent particles, without local fields or spin–orbit coupling. The free electrons' damping isn't calculated, but taken as 0.1 eV. The transitions between bands are smeared by 0.1 eV, and their lifetimes, which would smooth peaks and dips, are left out.", "A reflectance is a flat surface's at normal incidence, and the colour is that of its mirror reflection in daylight. They and ε are means over polarisations. The film is free-standing and has that mean ε, and the sunlight is AM1.5G. The sphere is far smaller than the wavelength, and a value for a range is a mean over photon energy.", "The lowest plasmon is taken as the first energy at which ε₁ rises through zero with an ε₂ under 2, or under 5 if that zero is sharp. The strongest peak of energy loss can lie far higher. Over 8 eV ε₁ often grazes zero, so the plasmon can be many eV wide, and another zero could have counted. Its energy hasn't been tested against measurement."], "structure": {"cell": {"a": 6.522, "b": 3.218, "c": 4.921}, "sites": [["Hf", "4c", 0.1779, 0.25, 0.1253], ["B", "4c", 0.0292, 0.25, 0.5944]], "relaxed_in": "r²SCAN", "starting_structure": "a calculated one from the Alexandria database"}, "values": {"unscreened_plasma_energy_of_free_electrons_eV": 4.85, "least_unscreened_plasma_energy_over_polarisations_eV": 3.87, "polarisation_of_plasmon_and_onset": "along b", "lowest_plasmon_eV": 20.9, "interband_onset_eV": null, "reflectance_percent": {"450 nm": 42, "550 nm": 42, "633 nm": 42, "650 nm": 42}, "permittivity_at_633_nm": {"ε1": 6.9, "ε2": 15}, "interband_ε2": {"0.5 eV": 20, "0.75 eV": 15, "1 eV": 9.5, "1.25 eV": 8.8, "1.5 eV": 11, "2 eV": 14, "3 eV": 11, "5 eV": 8.9}, "colour_CIELAB": {"L*": 71, "a*": 0, "b*": 1, "C*": 1}, "sunlight_absorbed_by_an_opaque_piece_percent": 51, "daylight_through_a_10_nm_film_percent": 31, "width_of_hyperbolic_range_eV": 0.0, "absorption_of_a_small_sphere_in_water_um2_per_um3": {"400 to 700 nm": 14, "700 to 1350 nm": 8.4}, "mean_interband_ε2_from_800_to_2500_nm": 12}, "ground_state": {"method": "r²SCAN", "program": "dft", "energy_above_hull_meV_per_atom": 14, "magnetic_order": "none"}, "notes_on_the_results": {"notes": ["The free electrons' plasma energy is 4.85 eV (3.9 along a, 6.4 along b and 3.9 along c). The plasmon is given for light polarised along b, where the crystal conducts best. That polarisation's ε₁ first rises through zero at 1.74 eV, but with an ε₂ of 7.5 that is too damped to count as a plasmon. The lowest zero that is sharp, or has little loss, is the plasmon at 20.90 eV.", "Up to 8 eV, the mean ε₂ of the transitions between bands has a local peak of 14 at 2.0 eV. For light polarised along b, the ε₂ of the transitions between bands is already over 1 at 0.3 eV, the lowest energy that is looked at, so no onset is given. A clear window, in which it stays under 1 just above the plasmon, is looked for only where the plasmon lies under 5 eV.", "At 633 nm, by axis, ε is 9.0 + 16i along a, 3.7 + 8.4i along b and 7.9 + 19i along c. Depending on the polarisation, it reflects 45% along a, 33% along b and 49% along c, a contrast of 15 points by the unrounded values.", "The absorption of a small sphere of it in water has no strong, clear peak between 0.5 and 5 eV, but rises to 44 μm² per μm³ by 5 eV. The sphere's plasmon needs ε₁ near −3.5 and a small ε₂.", "From 0.98 eV to 1.73 eV, ε₁ is negative for one polarisation and positive for another, and that is the widest of several such stretches. But to count as hyperbolic it has to be larger in size than ε₂ in both, and no such range is 0.05 eV wide. Within that stretch it comes nearest at 1.38 eV, where ε is 8.1 + 12i along a, −7.5 + 8.1i along b and 11 + 12i along c."]}, "run_times": {"this_property": ["r²SCAN single point with independent-particle optics (8 atoms, 600 k-points, 54 empty bands): 24 min on 4 vCPUs (AMD EPYC)."]}}